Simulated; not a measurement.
{"formula": "Ru4InSb12", "space_group": "Im-3", "property": "optical response and colour of a metal", "method": {"name": "r²SCAN", "program": "dft", "known_error": "In our tests on 21 metals, its reflectance near 633 nm missed the measured one by 4 percentage points in the median, but by 19 to 28 in copper, TiN and AuAl₂, and in an earlier test by 38 in VN."}, "notes": ["The spectrum is that of independent particles, without local fields or spin–orbit coupling. The free electrons' damping isn't calculated, but taken as 0.1 eV. The transitions between bands are smeared by 0.1 eV, and their lifetimes, which would smooth peaks and dips, are left out.", "A reflectance is a flat surface's at normal incidence, and the colour is that of its mirror reflection in daylight. They and ε are means over polarisations. The film is free-standing and has that mean ε, and the sunlight is AM1.5G. The sphere is far smaller than the wavelength, and a value for a range is a mean over photon energy.", "The lowest plasmon is taken as the first energy at which ε₁ rises through zero with an ε₂ under 2, or under 5 if that zero is sharp. The strongest peak of energy loss can lie far higher. Over 8 eV ε₁ often grazes zero, so the plasmon can be many eV wide, and another zero could have counted. Its energy hasn't been tested against measurement."], "values": {"unscreened_plasma_energy_of_free_electrons_eV": 2.0, "lowest_plasmon_eV": 16.02, "interband_onset_eV": null, "reflectance_percent": {"450 nm": 55, "550 nm": 49, "633 nm": 47, "650 nm": 47}, "permittivity_at_633_nm": {"ε1": 19, "ε2": 17}, "interband_ε2": {"0.5 eV": 48, "0.75 eV": 24, "1 eV": 12, "1.25 eV": 12, "1.5 eV": 12, "2 eV": 17, "3 eV": 34, "5 eV": 10}, "colour_CIELAB": {"L*": 76, "a*": 0, "b*": -5, "C*": 5}, "sunlight_absorbed_by_an_opaque_piece_percent": 51, "daylight_through_a_10_nm_film_percent": 19, "absorption_of_a_small_sphere_in_water_um2_per_um3": {"400 to 700 nm": 6.2, "700 to 1350 nm": 4.5}, "mean_interband_ε2_from_800_to_2500_nm": 19}, "structure": {"cell": {"a": 9.362}, "sites": [["Ru", "8c", 0.25, 0.25, 0.25], ["In", "2a", 0, 0, 0], ["Sb", "24g", 0, 0.1573, 0.3408]], "relaxed_in": "r²SCAN", "starting_structure": "a calculated one from the Alexandria database"}, "ground_state": {"method": "r²SCAN", "program": "dft", "energy_above_hull_meV_per_atom": 71, "magnetic_order": "none"}, "notes_on_the_results": {"notes": ["The mean ε₁ first rises through zero at 0.92 eV, but with an ε₂ of 17 that is too damped to count as a plasmon. The lowest zero that is sharp, or has little loss, is the plasmon at 16.02 eV.", "Up to 8 eV, the mean ε₂ of the transitions between bands has a local peak of 34 at 3.0 eV. It is already over 1 at 0.3 eV, the lowest energy that is looked at, so no onset is given. A clear window, in which it stays under 1 just above the plasmon, is looked for only where the plasmon lies under 5 eV.", "Between 0.5 and 5 eV, a small sphere of it in water absorbs with its most prominent peak at 0.97 eV, where its cross-section for each volume is 6.4 μm² per μm³ and ε is 2.4 + 14i. By 5 eV that cross-section has risen further, to 46. The sphere's plasmon needs ε₁ near −3.5 and a small ε₂."]}, "run_times": {"this_property": ["r²SCAN single point with independent-particle optics (17 atoms, 6×6×6 k-mesh, 264 bands, k·p interpolation between the k-points): 3.8 min on 4 vCPUs (Intel Xeon)."]}}